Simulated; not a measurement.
{"formula": "Zn4Ta2O9", "space_group": "Pbcn", "property": "band gap", "method": {"name": "HSE06, without phonons or spin–orbit coupling, but for the values that name the coupling", "program": "dft"}, "notes": ["HSE06's band edges were sought on its k-mesh, at points where the ground state's bands lie at or near their edges, and where its own levels pointed to a narrower gap. So a place that symmetry doesn't fix is usually taken from those bands, and is only rough.", "The change that spin–orbit coupling makes to the gap is from HSE06 made self-consistent with it.", "Coordinates of k are in the reciprocal axes of the conventional cell."], "structure": {"cell": {"a": 8.936, "b": 5.156, "c": 14.336}, "sites": [["Zn", "8d", 0.163, 0.0037, 0.0016], ["Zn", "8d", 0.1647, 0.003, 0.8001], ["Ta", "8d", 0.0191, 0.4988, 0.1422], ["O", "4c", 0, 0.7823, 0.25], ["O", "8d", 0.0069, 0.1702, 0.4147], ["O", "8d", 0.1437, 0.3547, 0.2496], ["O", "8d", 0.1603, 0.3255, 0.9038], ["O", "8d", 0.1675, 0.3413, 0.5733]], "relaxed_in": "r²SCAN", "starting_structure": "a calculated one from the Alexandria database"}, "values": {"band_gap_eV": 5.03, "gap_type": "indirect", "valence_top_at": "near k = (0, 0.33, 0)", "conduction_bottom_at": "Γ", "least_direct_gap_eV": 5.19, "least_direct_gap_at": "Γ", "band_gap_with_spin_orbit_eV": 5.03, "least_direct_gap_with_spin_orbit_eV": 5.18}, "ground_state": {"method": "r²SCAN", "program": "dft", "energy_above_hull_meV_per_atom": 34, "band_gap_eV": 3.82, "band_gap_with_spin_orbit_eV": 3.81, "magnetic_order": "none"}, "notes_on_the_results": {"on_the_method": {"known_error": "In our tests on 35 oxides of early transition metals to which it gave over 4 eV, HSE06's gap was always wider than the measured one, mostly an edge of absorption, by 1.0 eV on average."}}, "run_times": {"this_property": ["HSE06 single point with band energies (60 atoms, 18 k-points, bands at 6 k-points): 76 s on 32 vCPUs (Intel Xeon).", "HSE06 single point (60 atoms, 6 k-points): 19 s on 16 vCPUs (AMD EPYC).", "HSE06+SOC single point (60 atoms, 6 k-points): 3.0 min on 32 vCPUs (Intel Xeon).", "Together these used 2.4 vCPU-hours."]}}